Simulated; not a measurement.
{"formula": "LaSc2Ag", "space_group": "P4/mmm", "property": "magnetic ground state among collinear orders", "method": {"name": "r²SCAN", "program": "dft", "known_error": "On metals with no moment on V to Ni or in an f shell in our tests, it told rightly whether a magnet has a net moment or is an antiferromagnet in 4 of 7, gave moments to 7 of 18 that have no magnetic order, and made weak magnets' moments several times too large. Its competing phases and elements may have used any of our builds. Put on one zero, their energies agreed within 0.13 meV per atom in nine of ten, but about one magnetic run in fifty ended in another state."}, "notes": ["The moments are spins alone, and a site's is that within a sphere whose radius is about 0.4 of its atom's shortest bond."], "caution": "Some of these results are doubtful; see the notes after them.", "values": {"magnetic_order": "antiferromagnetic", "kind_of_order_is_decided_in_this_method": true, "net_moment_μB_per_formula_unit": 0.0, "site_moments_μB": {"Sc": [0.41, -0.41]}, "list_of_orders": [{"order": "the ground state's order (spins opposed in none of the Sc–Sc pairs at 3.27 Å, none at 3.48 Å and all at 5.09 Å)", "energy_meV_per_magnetic_atom": -50}, {"order": "spins opposed in all of the Sc–Sc pairs at 3.27 Å, none at 3.48 Å and all at 5.09 Å", "energy_meV_per_magnetic_atom": -35}, {"order": "spins opposed in all of the Sc–Sc pairs at 3.27 Å, half at 3.48 Å and none at 5.09 Å (0.2 μB on Sc)", "energy_meV_per_magnetic_atom": -19.2}, {"order": "spins opposed in none of the Sc–Sc pairs at 3.27 Å, half at 3.48 Å and none at 5.09 Å (0.2 μB on Sc)", "energy_meV_per_magnetic_atom": -17.3}, {"order": "parallel spins (0.2 μB on Sc)", "energy_meV_per_magnetic_atom": 0}]}, "structure": {"cell": {"a": 3.488, "c": 8.312}, "sites": [["La", "1a", 0, 0, 0], ["Sc", "2h", 0.5, 0.5, 0.3008], ["Ag", "1b", 0, 0, 0.5]], "relaxed_in": "r²SCAN", "starting_structure": "a calculated one from the Alexandria database"}, "ground_state": {"method": "r²SCAN", "program": "dft", "energy_above_hull_meV_per_atom": 60}, "notes_on_the_results": {"notes": ["By their coarse meshes of k-points, the list's energies can be several meV off.", "Spins are parallel out to 4.93 Å, and opposed in all of the Sc–Sc pairs at 5.00 Å and in none at 5.94 Å. The spins form (001) layers 3.3 to 5.0 Å apart, two up and two down. DFT often gives a metal weak moments that the real one lacks, so this one's may not be real.", "This is the lowest state found from 14 collinear starts. The list's distances and energies, per Sc, are from rougher runs with fewer k-points, on the structure relaxed from parallel spins. With the two compared states relaxed and with the full k-points, this state lies 55 meV per Sc below the state without moments."]}}